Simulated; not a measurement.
{"formula": "K2LiAlP2", "space_group": "Ibam", "property": "dielectric response", "method": {"name": "r²SCAN perturbation theory, at 0 K", "program": "dft", "known_error": "In our tests against measurements, in r²SCAN, electronic permittivities of main-group and closed-shell compounds were typically 4% too high (65 crystals), and static ones under 20 were 4% off (85, mostly measured at room temperature)."}, "notes": ["The indices and the reflectance, at normal incidence, hold well below the gap and above the vibrations, and the polarisability is by Clausius and Mossotti's relation. A single permittivity is a mean over directions, and the single index and the reflectance follow from the mean electronic permittivity. The principal indices are listed lowest first, and the birefringence is their spread.", "Tensors have x along a and y in the plane of a and b, and a Born tensor is that of the atom at its site's listed position, with a row for each direction of the field.", "The listed frequencies are harmonic, at Γ and transverse, with each degenerate set given once. Stability away from Γ wasn't calculated.", "The remaining notes are on the crystal's structure and ground state.", "The gap in r²SCAN is typically 20 to 30% too narrow, by our tests."], "caution": "Some of these results are doubtful; see the notes after them.", "values": {"static_permittivity": 9.65, "electronic_permittivity": 5.31, "ionic_permittivity": 4.35, "refractive_index": 2.3, "principal_refractive_indices": [2.153, 2.315, 2.434], "birefringence": 0.28, "reflectance_below_the_gap": 0.156, "electronic_polarisability_Å3_per_formula_unit": 19.4, "static_permittivity_tensor": [[9.51, 0, 0], [0, 8.32, 0], [0, 0, 11.1]], "electronic_permittivity_tensor": [[5.36, 0, 0], [0, 4.64, 0], [0, 0, 5.92]], "born_charges_e": [{"site": "K", "mean": 1.11, "tensor": [[1.0, -0.14, 0], [-0.05, 1.29, 0], [0, 0, 1.04]]}, {"site": "Li", "mean": 0.82, "tensor": [[1.36, 0, 0], [0, 0.23, 0], [0, 0, 0.88]]}, {"site": "Al", "mean": 1.9, "tensor": [[1.68, 0, 0], [0, 0.9, 0], [0, 0, 3.13]]}, {"site": "P", "mean": -2.47, "tensor": [[-2.52, 0.5, 0], [0.44, -1.85, 0], [0, 0, -3.04]]}], "infrared_active_frequencies_cm-1": [108, 129, 132, 146, 155, 205, 208, 255, 318, 325, 325, 404, 421], "permittivity_that_each_adds": [0.07, 0.45, 0.56, 0.42, 0.66, 0.01, 0.0, 0.03, 0.85, 0.01, 1.15, 0.03, 0.1], "other_optical_frequencies_cm-1": [107, 109, 111, 112, 114, 134, 137, 178, 198, 206, 218, 247, 280, 292, 305, 316, 324, 341, 350, 408], "highest_polar_longitudinal_frequency_cm-1": 435}, "structure": {"cell": {"a": 6.145, "b": 14.741, "c": 6.092}, "sites": [["K", "8j", 0.2265, 0.1741, 0], ["Li", "4a", 0, 0, 0.25], ["Al", "4b", 0.5, 0, 0.25], ["P", "8j", 0.2207, 0.4114, 0]], "relaxed_in": "r²SCAN", "starting_structure": "a calculated one from the Materials Project"}, "ground_state": {"method": "r²SCAN", "program": "dft", "energy_above_hull_meV_per_atom": 0, "magnetic_order": "none"}, "notes_on_the_results": {"notes": ["The k-mesh may be coarse for the vibrations. It wasn't refined further, since a small error in their forces would change the static permittivity by under 4%.", "Of the 4.35 that the ions add to the mean permittivity, 1.15 comes from the vibration at 325 cm⁻¹ (kinetic energy 56% Al and 37% P), 0.85 from that at 318 cm⁻¹ (64% Li and 26% P) and 0.66 from that at 155 cm⁻¹ (72% K and 24% P). The lowest vibration that adds 0.1 or more is at 129 cm⁻¹ (80% K and 14% P), and adds 0.45. The polar vibrations' mean frequency, weighted by what each adds and taken over inverse squares, is 183 cm⁻¹.", "The lowest optical vibration's kinetic energy is 99% K, and the highest one's 45% Al, 28% P and 26% Li.", "The structure's symmetry forbids piezoelectricity."]}, "run_times": {"this_property": ["r²SCAN DFPT Γ-point phonons, permittivity and Born charges with their ground state (12 atoms, 64 k-points, further k-points of its own for the field's response): 33 s on 4 vCPUs (AMD EPYC)."]}}